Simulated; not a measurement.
{"formula": "CeSmN2", "space_group": "R-3m", "property": "relaxed structure and formation energy", "method": {"name": "r²SCAN", "program": "our DFT code", "known_error": "On compounds of trivalent lanthanides with 4f in the core in our tests, it missed measured volumes by 1.5% and five formation enthalpies by 0.1 eV per atom on average. Its competing phases and elements may have used any of our builds. Put on one zero, their energies agreed within 0.13 meV per atom in nine of ten, but about one magnetic run in fifty ended in another state."}, "notes": ["A learned potential took the relaxation's first steps, and DFT finished it. No distortion of lower symmetry was looked for, except any that an order of spins or orbitals brings, so the crystal may be unstable against one.", "The hull is built from a list of measured and predicted phases of these elements, in the same method. Most of those were relaxed by a learned potential and then loosely by DFT, which in a few left the potential's cell as it was.", "The states at the Fermi level are averaged over about 0.1 eV.", "The formation energy is relative to fcc Ce, rhombohedral Sm and N₂ molecules.", "Our list of phases has no other structure of this formula, so none was compared.", "Sm is calculated as trivalent, with its 4f electrons held in the core, so their moment and levels are left out. Its PAW file is pslibrary's, regenerated with an added f projector that was set by agreement with VASP.", "Holding 4f in the core leaves false steps in formation energy from one lanthanide to the next. The energy above the hull mostly cancels these steps. r²SCAN leaves the 4f electron of trivalent Ce at the Fermi level, which can make an insulator a metal. A partly filled 4f shell has several states in r²SCAN, and a calculation can end in one that is up to 0.1 eV per atom above the lowest. A frozen 4f shell overstates the lanthanides' contraction.", "r²SCAN can give a metal moments that are too large, or that the real one lacks, and can choose the wrong order.", "The moment on Ce is the spin alone, without the orbital moment, which opposes the spin and is usually larger."], "caution": "Some of these results are doubtful; see the notes after them.", "values": {"formation_energy_eV_per_atom": -1.734, "energy_above_hull_meV_per_atom": 0, "band_gap_eV": 0.0, "states_at_fermi_level_per_eV_per_atom": 0.52, "unenhanced_sommerfeld_coefficient_mJ_per_K2_per_mol_of_atoms": 1.22, "density_g_per_cm3": 8.17, "volume_Å3_per_atom": 16.19, "magnetic_order_without_the_4f_moments_of_Sm": "antiferromagnetic", "kind_of_order_is_decided_in_this_method": false, "net_moment_without_the_4f_moments_of_Sm_μB_per_formula_unit": 0.0, "dimensions_of_bonding": 3, "is_polar": false, "nearest_neighbours_Å": {"Ce–N": 2.51, "Sm–N": 2.55}, "neighbours": {"Ce": "6 N at 2.51 Å, 6 Ce at 3.58 Å and 6 Sm at 3.58 Å [CeN₆ octahedron]", "Sm": "6 N at 2.55 Å, 6 Sm at 3.58 Å and 6 Ce at 3.58 Å [SmN₆ octahedron]", "N": "3 Ce at 2.51 Å and 3 Sm at 2.55 Å"}, "lowest_mixture_of_other_formulas": [{"formula": "CeSm5N6", "space_group": "C2/m", "share_of_atoms": 0.6, "formation_energy_eV_per_atom": -1.754, "structure_is_from": "Alexandria"}, {"formula": "CeN", "space_group": "Fm-3m", "share_of_atoms": 0.4, "formation_energy_eV_per_atom": -1.7, "structure_is_from": "the Materials Project"}], "energy_above_that_mixture_meV_per_atom": -2}, "structure": {"cell": {"a": 3.577, "c": 17.537}, "sites": [["Ce", "3a", 0, 0, 0], ["Sm", "3b", 0, 0, 0.5], ["N", "6c", 0, 0, 0.2516]], "relaxed_in": "r²SCAN", "before_relaxation": {"source": "a calculated one from the Alexandria database", "space_group": "R-3m", "cell": {"a": 3.575, "c": 17.493}, "sites": [["Ce", "3a", 0, 0, 0], ["Sm", "3b", 0, 0, 0.5], ["N", "6c", 0, 0, 0.2533]]}}, "notes_on_the_results": {"notes": ["Through its 6 N, Ce shares edges with 6 Ce and 6 Sm, and corners with 6 Sm. Through its 6 N, Sm shares edges with 6 Ce and 6 Sm, and corners with 6 Ce.", "The relaxed crystal is itself among the listed phases, one built by analogy with a form of CeNdN₂.", "The magnetic order is undecided, since the lowest states are too close to rank with confidence."]}, "run_times": {"relaxation_and_ground_state": ["The learned potential PET-OMat, first guess at the structure, which DFT may not use (4 atoms): 6 s on 4 vCPUs (Intel Xeon).", "Our DFT code, r²SCAN single point, 17 runs: from 6 s (4 atoms, 500 k-points, light settings) to 21 s (8 atoms, 250 k-points, spin-polarised, light settings) on 4 vCPUs (Intel Xeon), summing to 3.2 min.", "Our DFT code, r²SCAN single point, 4 runs (spin-polarised): from 14 s (16 atoms, 128 k-points, light settings) to 46 s (8 atoms, 2,000 k-points) on 16 vCPUs (Intel Xeon), summing to 1.9 min.", "Our DFT code, r²SCAN relaxation, 2 runs (4 atoms, spin-polarised): 13 s (784 k-points, 6 steps) and 20 s (4,000 k-points, 5 steps) on 16 vCPUs (Intel Xeon).", "Our DFT code, r²SCAN single point with band energies (8 atoms, 2,000 k-points, bands at 184 k-points, spin-polarised): 50 s on 16 vCPUs (Intel Xeon).", "Together these used 65 vCPU-minutes."]}}